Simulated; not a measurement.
{"formula": "ScMn6Ga6", "space_group": "Imm2", "property": "altermagnetism and spin splitting", "method": {"name": "r²SCAN", "program": "dft", "known_error": "Its classing of a given order agreed with a second analysis for all 137 antiferromagnets in our tests, so it is as sure as the calculated order and structure."}, "notes": ["The remaining notes are on the crystal's structure and ground state.", "r²SCAN can give a metal moments that are too large, or that the real one lacks, and can choose the wrong order.", "r²SCAN's large moments on Mn made several metals' volumes over 5% too large in our tests."], "values": {"is_altermagnet": false, "largest_spin_moment_within_a_sphere_μB": 3.27, "best_other_order_less_best_altermagnet_meV_per_magnetic_atom": -63}, "structure": {"cell": {"a": 8.498, "b": 8.988, "c": 5.18}, "sites": [["Sc", "2a", 0, 0, 0], ["Mn", "4c", 0.2466, 0, 0.4975], ["Mn", "8e", 0.2456, 0.2538, 0.7655], ["Ga", "4c", 0.3379, 0, 0.9822], ["Ga", "4d", 0, 0.1659, 0.5087], ["Ga", "4d", 0, 0.3434, 0.0385]], "relaxed_in": "r²SCAN", "starting_structure": "a calculated one from the Alexandria database"}, "ground_state": {"method": "r²SCAN", "program": "dft", "energy_above_hull_meV_per_atom": 27, "magnetic_order": "antiferromagnetic"}, "notes_on_the_results": {"notes": ["In the calculated order, spins are opposed in all of the Mn1–Mn2 pairs at 2.52 Å and in all of the Mn2–Mn2 pairs at 2.59 Å. An element's sites are numbered as they come in the structure. The real crystal's pattern can be another.", "It isn't an altermagnet, since a translation takes one spin's atoms to the other's, which makes the two spins' bands the same at every k-point. Of the orders that were searched, the best altermagnet lies 63 meV per Mn higher. That compares the best order of each sort on the structure and k-points of the search's rougher runs, and so leaves out what each gains by relaxing.", "The remaining notes are on the crystal's structure and ground state.", "The crystal's relaxation began in space group Immm with 13 atoms in the primitive cell, and didn't keep that symmetry."]}}